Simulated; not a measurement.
{"formula": "Ba2LaNbO6", "space_group": "C2/m", "property": "surface energy and band edges", "of": {"face": "(0 0 1)", "termination": "half a plane of La, with O at 1.01 Å beneath it as cut"}, "method": {"name": "r²SCAN on a slab, with HSE06 for the band edges that are marked so", "program": "dft", "known_error": "In our tests on ten faces, ionisation energies were on average 0.4 eV off in HSE06 and 0.8 in r²SCAN, and up to 1.1 and 1.7 too low (MgO), and seven faces' affinities 0.3 and 0.4 eV off on average, and up to 0.9 and 1.2; the surface energy is untested."}, "notes": ["The band edges are the crystal's own, and leave out the face's states in the gap.", "The cut leaves half of one plane on each side, and a face that ends in a whole plane can have very different values.", "The slab is bare and stoichiometric. A learned potential (PET-OMat) chose its cut and starting positions, from which r²SCAN relaxed it, with its middle held. A reconstruction may have been missed.", "The remaining notes are on the crystal's structure and ground state.", "In a wide-gap oxide of Ti, V, Nb, Ta, Mo or W, the gap in r²SCAN is typically 0 to 15% below the measured edge of absorption, by our tests."], "caution": "Some of these results are doubtful; see the notes after them.", "structure": {"cell": {"a": 10.529, "b": 6.092, "c": 6.171, "beta": 125.13}, "sites": [["Ba", "4i", 0.2478, 0, 0.7407], ["La", "2a", 0, 0, 0], ["Nb", "2d", 0, 0.5, 0.5], ["O", "4i", 0.2738, 0, 0.2012], ["O", "8j", 0.0402, 0.2687, 0.3152]], "relaxed_in": "r²SCAN", "starting_structure": "a measured one from the Crystallography Open Database", "slab": {"atoms": 80, "thickness_A": 20.2, "surface_cell": {"a": 6.08, "b": 10.55, "gamma": 90.1}}}, "values": {"surface_energy_J_per_m2": 1.21, "ionisation_energy_eV": 3.22, "electron_affinity_eV": -0.38, "ionisation_energy_hse06_eV": 3.81, "electron_affinity_hse06_eV": -0.78, "gap_at_face_eV": 2.44, "empty_surface_states_below_conduction_bottom_eV": 1.16, "tensile_surface_stress_averaged_over_directions_N_per_m": 0.7, "outer_atoms_move_out_from_slab_middle_A": {"La": -0.17}}, "ground_state": {"method": "r²SCAN", "program": "dft", "energy_above_hull_meV_per_atom": 0, "magnetic_order": "none"}, "notes_on_the_results": {"notes": ["The lowest of the face's empty states lies only 0.78 eV under the vacuum level, and so may reach well outside the face.", "The cut breaks 9.4 La–O (2.39 Å) and 6.2 Ba–O (2.69 Å) bonds per nm², besides 12.5 Ba–O (3.39 Å) contacts, for the two new faces together."]}, "run_times": {"this_property": ["The learned potential PET-OMat, first guess at the structure, which DFT may not use (10 atoms): 8 s on 4 vCPUs (Intel Xeon).", "The learned potential PET-OMat, screening and relaxations of candidate slabs, 3 runs (at most 128 atoms): from 52 s (1 face) to 6.5 min (12 faces) on 16 vCPUs (Intel Xeon), summing to 8.8 min.", "r²SCAN relaxation in a fixed cell, 6 runs (cell with vacuum): from 23 s (30 atoms, 9 k-points, 5 steps) to 59 s (80 atoms, 6 k-points, 9 steps) on 16 vCPUs (AMD EPYC), summing to 4.3 min.", "r²SCAN single point, 11 runs: from 18 s (10 atoms, 1,053 k-points) to 66 s (40 atoms, 81 k-points, cell with vacuum) on 16 vCPUs (AMD EPYC), summing to 5.7 min.", "r²SCAN single point, 6 runs: from 10 s (10 atoms, 80 k-points) to 46 s (40 atoms, 4 k-points, cell with vacuum) on 4 vCPUs (AMD EPYC), summing to 2.0 min.", "r²SCAN single point with band energies, 3 runs (cell with vacuum): from 48 s (50 atoms, 16 k-points, bands at 20 k-points) to 59 s (60 atoms, 12 k-points, bands at 20 k-points) on 16 vCPUs (AMD EPYC), summing to 2.7 min.", "r²SCAN single point with band energies, 2 runs (10 atoms, bands at 1 k-point): 6 s (3×3×3 k-mesh) and 7 s (48 k-points) on 4 vCPUs (AMD EPYC).", "HSE06 single point with band energies (10 atoms, 3×3×3 k-mesh, bands at 6 k-points): 12 s on 16 vCPUs (AMD EPYC).", "HSE06 single point, 3 runs (4 k-points, cell with vacuum): from 6.2 min (30 atoms) to 1.7 h (60 atoms) on 16 vCPUs (AMD EPYC), summing to 2.0 h.", "Together these used 38 vCPU-hours.", "These runs were for 4 cuts of its faces together."]}}